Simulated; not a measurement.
{"formula": "Ba3Sr2Ca8", "space_group": "C2/m", "property": "Bader charges", "method": {"name": "r²SCAN, with Bader's analysis of the density", "program": "our DFT code", "known_error": "In our tests on over 100 crystals, our DFT code's and VASP's mean charges of an element differed by 0.01 e in the median, and by about 0.3 e at most, in perchlorates, where our DFT code's match a calculation with all the electrons."}, "notes": ["Sites are numbered by element in the order of the structure's list, and are given only where an element's atoms differ by 0.05 e or more.", "A Bader charge is not an oxidation state: in a salt it's usually smaller, and in an alloy it also counts how the atoms share the space.", "Our own script averages the atoms' charges, and gives any maximum of the density on a bond between two like atoms of a non-metal or metalloid to those atoms.", "Electrons between the atoms, as in an electride, count as an atom's unless the density has a maximum there."], "caution": "The crystal's structure or ground state is in some doubt; see the notes after the results.", "structure": {"cell": {"a": 15.378, "b": 13.381, "c": 7.021, "beta": 112.39}, "sites": [["Ba", "2a", 0, 0, 0], ["Ba", "4h", 0, 0.2477, 0.5], ["Sr", "4i", 0.2996, 0, 0.1651], ["Ca", "4i", 0.1649, 0, 0.5817], ["Ca", "4i", 0.4336, 0, 0.7345], ["Ca", "8j", 0.1782, 0.2588, 0.1839]], "relaxed_in": "r²SCAN", "starting_structure": "a calculated one from the Alexandria database"}, "values": {"mean_charges_e": {"Ba": 0.61, "Sr": 0.63, "Ca": -0.38}, "charges_of_unlike_sites_e": {"Ba1": 0.54, "Ba2": 0.64, "Ca1": -0.66, "Ca2": -0.68, "Ca3": -0.1}, "mean_basin_volumes_Å3": {"Ba": 47.8, "Sr": 38.4, "Ca": 56.0}}, "ground_state": {"method": "r²SCAN", "program": "our DFT code", "energy_above_hull_meV_per_atom": 92, "magnetic_order": "antiferromagnetic"}, "notes_on_the_results": {"notes": ["The remaining notes are on the crystal's structure and ground state.", "DFT often gives a metal weak moments that the real one lacks, so this one's may not be real.", "In its magnetic order, a distortion strains the crystal by up to 0.3% and shifts atoms by up to 0.06 Å, which is averaged out in the structure that is given."]}, "run_times": {"this_property": ["Our DFT code, r²SCAN single point with Bader charges, with its SCF unconverged (26 atoms, 84 k-points, spin-polarised): 14 min on 16 vCPUs (Intel Xeon).", "Our DFT code, r²SCAN single point with Bader charges (26 atoms, 84 k-points, spin-polarised): 21 min on 32 vCPUs (Intel Xeon).", "Together these used 15 vCPU-hours."]}}